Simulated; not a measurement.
{"formula": "Ca2Sc3Pt4", "space_group": "P2_1/c", "property": "relaxed structure and formation energy", "method": {"name": "r²SCAN", "program": "our DFT code", "known_error": "On alloys and other crystals with few anions or none in our tests, it missed measured formation enthalpies by 0.05 eV per atom and volumes by 1.5% on average. Its competing phases and elements may have used any of our builds. Put on one zero, their energies agreed within 0.13 meV per atom in nine of ten, but about one magnetic run in fifty ended in another state."}, "notes": ["A learned potential took the relaxation's first steps, and DFT finished it. No distortion of lower symmetry was looked for, except any that an order of spins or orbitals brings, so the crystal may be unstable against one.", "The values with spin–orbit coupling rest on a further run, with no atom moved. All the others leave it out. In our tests on six compounds, our DFT code and VASP differed by 0.01 eV per atom on average in the coupling's effect on the formation energy.", "The hull is built from a list of measured and predicted phases of these elements, in the same method. Most of those were relaxed by a learned potential and then loosely by DFT, which in a few left the potential's cell as it was.", "In our tests the cohesive energies of 22 transition metals missed by 0.4 eV per atom on average, and a compound carries its elements' errors in proportion.", "The states at the Fermi level are averaged over about 0.1 eV.", "A label such as Sc1 counts that element's sites, in the structure's order.", "The formation energy is relative to fcc Ca, hcp Sc (ferromagnetic in r²SCAN, unlike the real metal; the moments lower that metal by about 40 meV per Sc atom) and fcc Pt.", "Our list of phases has no other structure of this formula, so none was compared."], "structure": {"cell": {"a": 7.388, "b": 7.375, "c": 7.354, "beta": 110.92}, "sites": [["Ca", "4e", 0.3098, 0.1722, 0.4354], ["Sc", "2a", 0, 0, 0], ["Sc", "4e", 0.2515, 0.6648, 0.2507], ["Pt", "4e", 0.0069, 0.6363, 0.8693], ["Pt", "4e", 0.4052, 0.5473, 0.6313]], "relaxed_in": "r²SCAN", "before_relaxation": {"source": "a calculated one from the Alexandria database", "space_group": "P2_1/c", "cell": {"a": 7.415, "b": 7.411, "c": 7.401, "beta": 110.94}, "sites": [["Ca", "4e", 0.3102, 0.172, 0.4365], ["Sc", "2a", 0, 0, 0], ["Sc", "4e", 0.2513, 0.6636, 0.2507], ["Pt", "4e", 0.0069, 0.637, 0.8686], ["Pt", "4e", 0.4046, 0.548, 0.6321]]}}, "values": {"formation_energy_eV_per_atom": -1.153, "energy_above_hull_meV_per_atom": 0, "cohesive_energy_eV_per_atom": 5.48, "band_gap_eV": 0.0, "states_at_fermi_level_per_eV_per_atom": 0.54, "unenhanced_sommerfeld_coefficient_mJ_per_K2_per_mol_of_atoms": 1.27, "density_g_per_cm3": 8.83, "volume_Å3_per_atom": 20.8, "magnetic_order": "none", "formation_energy_with_spin_orbit_eV_per_atom": -1.122, "band_gap_with_spin_orbit_eV": 0.0, "states_at_fermi_level_with_spin_orbit_per_eV_per_atom": 0.56, "dimensions_of_bonding": 3, "is_polar": false, "nearest_neighbours_Å": {"Sc–Pt": 2.7, "Ca–Pt": 2.96}, "neighbours": {"Ca": "7 Pt at 2.96 to 3.26 Å, 4 Sc at 3.45 to 3.53 Å and 1 Ca at 3.65 Å", "Sc1": "6 Pt (2 at 2.82, 2 at 2.86 and 2 at 2.88 Å), 4 Sc (2 at 3.24 and 2 at 3.27 Å) and 4 Ca (2 at 3.45 and 2 at 3.48 Å)", "Sc2": "6 Pt at 2.70 to 2.86 Å, 2 Sc at 3.24 and 3.27 Å and 2 Ca at 3.46 and 3.53 Å", "Pt1": "5 Sc at 2.70 to 2.88 Å, 1 Pt at 2.81 Å and 3 Ca (1 at 2.96, 1 at 3.11 and 1 at 3.16 Å)", "Pt2": "4 Sc at 2.70 to 2.84 Å, 1 Pt at 2.85 Å and 4 Ca at 3.04 to 3.26 Å"}, "lowest_mixture_of_other_formulas": [{"formula": "ScPt", "space_group": "Cmcm", "share_of_atoms": 0.667, "formation_energy_eV_per_atom": -1.32, "structure_is_from": "OQMD"}, {"formula": "Ca7Pt3", "space_group": "Pnma", "share_of_atoms": 0.222, "formation_energy_eV_per_atom": -0.769, "structure_is_by_analogy": true}, {"formula": "Ca3Pt2", "space_group": "R-3", "share_of_atoms": 0.111, "formation_energy_eV_per_atom": -0.911, "structure_is_from": "the Materials Project"}], "energy_above_that_mixture_meV_per_atom": -1}, "notes_on_the_results": {"notes": ["The ScPt in the mixture lies 15 meV per atom below a measured form, which is in space group Pm-3m (COD 1523662).", "The relaxed crystal is itself among the listed phases, one from Alexandria.", "No lower state came from starting with parallel or opposed spins."]}, "run_times": {"relaxation_and_ground_state": ["The learned potential PET-MAD, first guess at the structure, which DFT may not use (18 atoms): 13 s on 4 vCPUs (Intel Xeon).", "Our DFT code, r²SCAN single point (18 atoms, 3×3×3 k-mesh, spin-polarised): 53 s on 4 vCPUs (Intel Xeon).", "Our DFT code, r²SCAN single point, 12 runs: from 8 s (18 atoms, 90 k-points, light settings) to 43 s (18 atoms, 90 k-points, spin-polarised, light settings) on 16 vCPUs, summing to 4.1 min.", "Our DFT code, r²SCAN relaxation (18 atoms, 5×5×5 k-mesh, 6 steps): 50 s on 16 vCPUs (Intel Xeon).", "Our DFT code, r²SCAN single point with band energies (18 atoms, 128 k-points, bands at 199 k-points): 28 s on 16 vCPUs (AMD EPYC).", "Our DFT code, r²SCAN single point with density of states (18 atoms, 48 k-points, 384-point k-mesh for the density of states): 17 s on 16 vCPUs (AMD EPYC).", "Our DFT code, r²SCAN+SOC single point with density of states (18 atoms, 48 k-points, 384-point k-mesh for the density of states): 2.1 min on 16 vCPUs (Intel Xeon).", "Together these used 2.1 vCPU-hours."]}}